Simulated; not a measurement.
{"formula": "Ti4NbBi4", "space_group": "I4/m", "property": "surface energy and work function", "of": {"face": "(3 1 0)", "termination": "Bi, with Ti at 0.46 Å, Bi at 1.03 Å and Ti at 2.16 Å beneath it as cut"}, "method": {"name": "r²SCAN on a slab", "program": "dft"}, "notes": ["The cut isn't flat, but goes round some atoms.", "The cut breaks 9.6 Ti–Bi (2.91 Å) bonds per nm², for the two new faces together.", "The slab is bare and stoichiometric. A learned potential (PET-OMat) chose its cut and starting positions, from which r²SCAN relaxed it.", "The values leave out spin–orbit coupling."], "caution": "Some of these results are doubtful; see the notes after them.", "values": {"surface_energy_J_per_m2": null, "work_function_eV": null}, "structure": {"cell": {"a": 10.678, "c": 3.69}, "sites": [["Ti", "8h", 0.3189, 0.3899, 0], ["Nb", "2a", 0, 0, 0], ["Bi", "8h", 0.0668, 0.2856, 0]], "relaxed_in": "r²SCAN", "starting_structure": "a calculated one, made by putting other elements into a structure from the Materials Project or the Crystallography Open Database and relaxing it with the learned potential PET-OMat", "slab": {"atoms": 36, "thickness_A": 13.5, "surface_cell": {"a": 3.69, "b": 16.98, "gamma": 83.8}}}, "ground_state": {"method": "r²SCAN", "program": "dft", "energy_above_hull_meV_per_atom": 0, "magnetic_order": "ferromagnetic", "kind_of_order_is_decided_in_this_method": false}, "notes_on_the_results": {"notes": ["Those differ slightly, which adds to the error of any difference between the runs, and can by itself fail a check.", "The slab, or the cell that it's set against, may not have kept the crystal's state of spins and orbitals. So its figures are unreliable, and none is given as a value.", "The remaining notes are on the crystal's structure and ground state.", "The magnetic order is undecided, since the lowest states are too close to rank with confidence. DFT often gives a metal weak moments that the real one lacks, so this one's may not be real."], "on_the_method": {"known_error": "None applies, since it gives no value."}}, "run_times": {"this_property": ["The learned potential PET-OMat, first guess at the structure, which DFT may not use (9 atoms): 11 s on 4 vCPUs (Intel Xeon).", "The learned potential PET-OMat, screening and relaxations of candidate slabs, 3 runs (at most 96 atoms): from 25 s (1 face) to 2.9 min (14 faces) on 16 vCPUs, summing to 4.2 min.", "r²SCAN relaxation in a fixed cell (18 atoms, 50 k-points, spin-polarised, cell with vacuum, 6 steps): 3.3 min on 16 vCPUs (AMD EPYC).", "r²SCAN single point, 2 runs (spin-polarised): 5.9 min (18 atoms, 105 k-points, cell with vacuum) and 6.7 min (9 atoms, 945 k-points) on 4 vCPUs (Intel Xeon).", "r²SCAN single point, 4 runs (spin-polarised): from 55 s (9 atoms, 1,200 k-points) to 3.0 min (36 atoms, 60 k-points, cell with vacuum) on 16 vCPUs, summing to 7.4 min.", "r²SCAN relaxation in a fixed cell, 2 runs (spin-polarised, cell with vacuum): 8.3 min (18 atoms, 40 k-points, 4 steps) and 58 min (36 atoms, 30 k-points, 6 steps) on 16 vCPUs (Intel Xeon).", "Together these used 23 vCPU-hours.", "These runs were for 3 cuts of its faces together."]}}